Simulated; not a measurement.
{"formula": "La2PtAg", "space_group": "P2_1/m", "property": "Bader charges", "method": {"name": "r²SCAN, with Bader's analysis of the density", "program": "our DFT code", "known_error": "In our tests on over 100 crystals, our DFT code's and VASP's mean charges of an element differed by 0.01 e in the median, and by about 0.3 e at most, in perchlorates, where our DFT code's match a calculation with all the electrons."}, "notes": ["A Bader charge is not an oxidation state: in a salt it's usually smaller, and in an alloy it also counts how the atoms share the space.", "Our own script averages the atoms' charges, and gives any maximum of the density on a bond between two like atoms of a non-metal or metalloid to those atoms.", "Electrons between the atoms, as in an electride, count as an atom's unless the density has a maximum there.", "The values leave out spin–orbit coupling."], "structure": {"cell": {"a": 6.179, "b": 4.647, "c": 8.069, "beta": 111.7}, "sites": [["La", "2e", 0.2184, 0.25, 0.4383], ["La", "2e", 0.2407, 0.25, 0.9221], ["Pt", "2e", 0.6762, 0.25, 0.2936], ["Ag", "2e", 0.6741, 0.25, 0.7912]], "relaxed_in": "r²SCAN", "starting_structure": "a calculated one from the Alexandria database"}, "values": {"mean_charges_e": {"La": 1.42, "Pt": -1.79, "Ag": -1.05}, "mean_basin_volumes_Å3": {"La": 23.8, "Pt": 31.7, "Ag": 28.4}}, "ground_state": {"method": "r²SCAN", "program": "our DFT code", "energy_above_hull_meV_per_atom": 17, "magnetic_order": "none"}, "notes_on_the_results": {"notes": ["The remaining notes are on the crystal's structure and ground state.", "The crystal lies 17 meV per atom above another structure of this formula, one built by analogy with a form of La₂CoAg, in space group P2_1/m too but with its atoms arranged differently."]}, "run_times": {"this_property": ["Our DFT code, r²SCAN single point with Bader charges (8 atoms, 420 k-points): 16 s on 16 vCPUs (AMD EPYC)."]}}